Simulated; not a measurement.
{"formula": "BaCoO3", "space_group": "C2", "property": "magnetic ground state among collinear orders", "method": {"name": "r²SCAN+U (U = 2.3 eV on Co)", "program": "dft", "known_error": "On oxides and halides with a U in our tests, it told rightly whether a magnet has a net moment or is an antiferromagnet in 158 of 184, missed measured ordered moments by 0.3 μB on average, and gave an order to 10 of 11 that really have none. Its competing phases and elements may have used any of our builds. Put on one zero, their energies agreed within 0.13 meV per atom in nine of ten, but about one magnetic run in fifty ended in another state."}, "notes": ["The moments are spins alone, and a site's is that within a sphere whose radius is about 0.4 of its atom's shortest bond.", "A label such as Co1 counts that element's sites, in the structure's order.", "In our tests on oxides, the gap in r²SCAN with a U missed measured ones by 0.5 eV on average, and was about as often too wide as too narrow.", "With a U, an order of the d orbitals can distort a crystal far more than it really does."], "caution": "Some of these results are doubtful; see the notes after them.", "structure": {"cell": {"a": 9.742, "b": 5.661, "c": 7.618, "beta": 114.44}, "sites": [["Ba", "2a", 0, 0, 0], ["Ba", "4c", 0.2207, 0.0027, 0.663], ["Co", "2b", 0, 0.5053, 0.5], ["Co", "4c", 0.1179, 0.5072, 0.8544], ["O", "2a", 0, 0.4899, 0], ["O", "4c", 0.0137, 0.7227, 0.3247], ["O", "4c", 0.0152, 0.2885, 0.3279], ["O", "4c", 0.2051, 0.5025, 0.6789], ["O", "4c", 0.2492, 0.2304, 0.9942]], "relaxed_in": "r²SCAN+U (U = 2.3 eV on Co)", "starting_structure": "a calculated one from the Open Quantum Materials Database"}, "values": {"magnetic_order": "ferrimagnetic", "kind_of_order_is_decided_in_this_method": true, "net_moment_μB_per_formula_unit": 0.33, "magnetisation_T": 0.061, "site_moments_μB": {"Co1": -0.91, "Co2": 1.0, "O1": 0.08, "O5": 0.04, "O3": -0.05, "O2": -0.14}, "list_of_orders": [{"order": "the ground state's order (spins opposed in all of the Co1–Co2 pairs at 2.46 Å, none of the Co2–Co2 pairs at 3.79 Å and none at 3.85 Å)", "energy_meV_per_magnetic_atom": -4.9}, {"order": "spins opposed in all of the Co1–Co2 pairs at 2.46 Å, none of the Co2–Co2 pairs at 3.79 Å and all at 3.85 Å", "energy_meV_per_magnetic_atom": -0.7}, {"order": "parallel spins", "energy_meV_per_magnetic_atom": 0}, {"order": "spins opposed in all of the Co1–Co2 pairs at 2.46 Å, all of the Co2–Co2 pairs at 3.79 Å and all at 3.85 Å", "energy_meV_per_magnetic_atom": 6.0}]}, "ground_state": {"method": "r²SCAN+U", "program": "dft", "energy_above_hull_meV_per_atom": 46}, "notes_on_the_results": {"notes": ["By their coarse meshes of k-points, the list's energies can be several meV off.", "The crystal's relaxation began in space group R-3m with 15 atoms in the primitive cell, and didn't keep that symmetry.", "The crystal lies 46 meV per atom above another structure of this formula, one from the Materials Project in space group P6_3/mmc.", "Spins are opposed in all of the Co1–Co2 pairs at 2.46 Å. The pairs that O bridges at over 140° are Co–O–Co at 3.80 Å (174°) and 3.85 Å (173°), all parallel.", "This is the lowest state found from 15 collinear starts. The list's distances and energies, per Co, are from rougher runs with fewer k-points, on the structure relaxed from parallel spins. With the two compared states relaxed and with the full k-points, this state lies 5.2 meV per Co below parallel spins. The list leaves out further states, from +0.8 up.", "The electrons with a U may settle in several states, and this is the lowest that a search found in this cell. The orbitals with a U have less symmetry than the starting structure, and the atoms were free to follow. A run that starts from free atoms' orbitals, with high parallel spins, ends instead in a metal. That lies 22 meV per atom above the lowest state that a search of the orbitals finds, with both on a starting guess that a learned potential had relaxed and DFT hadn't."]}}